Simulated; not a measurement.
{"formula": "Y3Mg3Ir2Pd", "space_group": "P-62m", "property": "orbital make-up of the electronic states", "method": {"name": "r²SCAN, with Löwdin's projections of the states", "program": "our DFT code", "known_error": "In our tests on 61 crystals, our DFT code and VASP agreed within 0.05 eV on a centre and 1 point on a share nine times in ten, but another choice of orbitals often changes a share by 10 to 60% of itself, and typically moves a centre by 0.1 eV, or by 0.3 for an early metal's d and 0.7 for a metal's p."}, "notes": ["Our DFT code projects the states on free atoms' orbitals, made orthogonal by Löwdin's method, and our own script averages over energy, so counts and shares are approximate.", "A shell's centre is the mean energy of the middle 80% of its filled states, over all its element's atoms, and its marks are the means around their 10% and 90% points. Its count includes its share of the bonds, so a formally empty shell has one too.", "Energies are from the Fermi level, and states are counted down to −12 eV, or −17 for Y 4d. A shell may have gaps between its marks, so its centre is a mean and needn't be a level. Weight in a distant band can pull a mark far out, and the centre too.", "Densities of states are of both spins, and are converged to about 5%, except beside narrow peaks and in dips. Those at the Fermi level are averaged over about 0.1 eV, so beside a steep edge they take in its tail.", "The rest of the states lies in shells that aren't named, such as most elements' outer s, or in no orbital, as between the atoms. Most metals' empty p shells aren't projected on, so their neighbours' counts and shares take in part of that weight.", "The d shell of Y is wide enough to take in part of the neighbours' states, so its weight in the filled states and at the Fermi level can be too high.", "These states are calculated without spin–orbit coupling, which would split Ir 5d."], "values": {"filled_shells": {"Y 4d": {"electrons_per_atom": 2.2, "centre_eV": -2.47, "lower_mark_eV": -4.2, "upper_mark_eV": -0.4}, "Ir 5d": {"electrons_per_atom": 8.4, "centre_eV": -2.44, "lower_mark_eV": -3.3, "upper_mark_eV": -1.5}, "Pd 4d": {"electrons_per_atom": 9.6, "centre_eV": -3.56, "lower_mark_eV": -4.2, "upper_mark_eV": -2.7}}, "states_at_the_fermi_level_per_eV_per_atom": 0.62, "mean_states_per_eV_per_atom_in_ranges_from_the_fermi_level": {"−1.5 to 0 eV": 0.44, "−0.3 to 0 eV": 0.55, "0 to 0.3 eV": 0.67, "0 to 1.5 eV": 0.64}, "shares_at_the_fermi_level_percent": {"Y 4d": 46, "Ir 5d": 14, "Pd 4d": 2, "the rest": 38}, "states_at_the_fermi_level_per_eV_per_atom_of_its_element": {"Y 4d": 0.86, "Ir 5d": 0.38, "Pd 4d": 0.1}}, "structure": {"cell": {"a": 7.364, "c": 3.981}, "sites": [["Y", "3f", 0.4168, 0, 0], ["Mg", "3g", 0.752, 0, 0.5], ["Ir", "2d", "1/3", "2/3", 0.5], ["Pd", "1a", 0, 0, 0]], "relaxed_in": "r²SCAN", "starting_structure": "a calculated one from the Open Quantum Materials Database"}, "ground_state": {"method": "r²SCAN", "program": "our DFT code", "energy_above_hull_meV_per_atom": 0, "magnetic_order": "none"}, "notes_on_the_results": {"notes": ["Within 1.5 eV of the Fermi level the density of states, per eV and atom and averaged over about 0.1 eV, is highest (0.79) at +0.45 eV. Within 1.5 eV of the Fermi level it is lowest (0.23) at −0.50 eV."]}, "run_times": {"this_property": ["Our DFT code, r²SCAN single point with density of states (9 atoms, 324 k-points, 2,057-point k-mesh for the density of states): 26 s on 16 vCPUs (AMD EPYC)."]}}